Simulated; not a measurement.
{"fragment": "Zr(cyclo[CCHCHCHCH])", "formula": "ZrC5H4", "face": "D0₂₃-ZrAl₃(110)", "about": "Part of a network of reactions for the thermal atomic layer deposition of ZrAl3 on itself. The slab was cut from the crystal at rev-vdW-DF2's lattice (a = 4.007, c = 17.296 Å), and is 8.6 Å thick, with its lowest 57% of atoms held and Al outermost. In rev-vdW-DF2 it had the lowest surface energy of 26 endings of 5 low-index faces that aren't polar, each in its smallest cell, at chemical potentials midway between those of the film's equilibria with its two neighbouring solids. In rev-vdW-DF2's tests of this slab with Cl, CO and an adatom, a finer k-mesh than the energies' moved an energy of adsorption by up to 0.03 eV (1.9%), a wider cell (where the site was the same) by 0.01 eV (0.7%), and more held layers by 0.05 eV (3.6%), where the percentages are of those energies' mean size. The film is taken to be this form of the crystal, though it may grow in another, or be amorphous.", "method": "Plane-wave PAW DFT. rev-vdW-DF2 made the structures and vibrations, from starts that learned potentials proposed, and r²SCAN+rVV10, optB88-vdW and RPBE are single points on those structures. optB88-vdW is close kin to rev-vdW-DF2, so their agreement shows little, and RPBE has no dispersion, so it binds large fragments too weakly. A star marks what is adsorbed. Each fragment is alone in its cell on a clean face, where a film that grows is crowded and rough. Energies are electronic, with no zero-point energy unless they say so. The slab is Al66Zr18, with its lowest 48 atoms held, in a cell of 1.47 nm² by 25 Å, with a dipole correction. Its k-mesh is 2×2 shifted for structures and 3×3 shifted for energies, which are extrapolated from a Gaussian smearing of 0.2 eV. Each energy had a search for lower electronic states. rev-vdW-DF2's also tested for a magnet, and the other methods have spin only where it found one. Free molecules and solids were relaxed in rev-vdW-DF2 too, in cells and meshes of their own, and each method has one cutoff for them and the slab. Atoms count as bonded within 1.22 times the sum of their covalent radii plus 0.1 Å, and hollows of different stacking aren't told apart. Wavenumbers are with the slab held still, so by the reduced mass the stretch of a bond to one of its atoms is too low, by up to about half where that atom is much the lighter.", "search": "The learned potential PET-MAD relaxed 112 starts, which were made by docking it at random sites. It then tried 96 changes to the lowest. Another learned potential relaxed 144 more starts. DFT relaxed 3 of the proposed structures.", "known_errors": ["Against 9 binding energies of H, O and small molecules on Ru, Rh and Ir, derived from measurements, the mean absolute error was 0.33 eV (29% of the mean size) in rev-vdW-DF2, 0.49 (43%) in r²SCAN+rVV10, 0.33 (29%) in optB88-vdW and 0.29 (25%) in RPBE. In rev-vdW-DF2, all of them were too strong. RPBE's error is mostly that of NH₃ and two alkanes, which it binds too weakly or not at all. In rev-vdW-DF2, 7 differences between them of over 0.2 eV (0.61 on average) were 25% off, and 100% had the right sign. So rev-vdW-DF2 missed our pass mark (0.2 eV and 25%, with differences under 50% off and 85% right in sign). Trends between faces are barely tested. No measured case had a halogen, a precursor or a large ligand, or was on Mo or a compound.", "In all 26 whole reactions that were checked against tabulated enthalpies (of metal halides, carbonyls and RuO₄), all four methods put the way from the gaseous precursor to the film too far uphill, by a mean 1.6 to 1.9 eV a molecule (47% to 57% of the mean size). Their spread doesn't show this error, and how it's shared among the steps is unknown.", "A random 75 early fragments were searched again, about three times as hard and from another seed. In rev-vdW-DF2 that found a state over 0.1 eV lower (3% of a mean formation energy) in 6 of them, by at most 0.8 eV. The larger ones among them had had about 50 to 65 starts on PET-MAD, where later ones have 112."], "first_starts_that_became_something_else_on_PET-MAD": {"ZrH(cyclo[CCCHCHCH])*": 3, "ZrH(cyclo[CCHCCHCH])*": 1}, "formation_energy_eV": {"reaction": "Zr(solid) + 5 CH4(g) → Zr(cyclo[CCHCHCHCH])* + 8 H2(g)", "rev-vdW-DF2": 4.29, "r²SCAN+rVV10": 4.87, "optB88-vdW": 4.27, "RPBE": 5.38, "range": "1.11 eV, 24% of their mean size (0.60 eV without RPBE)", "signs": "agree"}, "in_rev-vdW-DF2": {"bonded": "Zr to 5 Al and 1 Zr; C to 1 Al", "bonds_to_the_slab_Å": {"Zr1–Al(s)": [2.75, 2.88, 2.89, 2.9, 3.05], "Zr1–Zr(s)": [3.79], "C2–Al(s)": [2.0]}, "own_bonds_Å": {"Zr1–C2": 2.39, "Zr1–C3": 2.47, "C2–C3": 1.44, "Zr1–C5": 2.55, "C3–C5": 1.42, "Zr1–C7": 2.53, "C5–C7": 1.42, "Zr1–C9": 2.45, "C2–C9": 1.45, "C7–C9": 1.42}, "bader_charge_e": -0.08, "bader_charges_e": {"Zr1": 1.21, "C2": -0.78, "C3": -0.17, "C5": -0.15, "C7": -0.17, "C9": -0.18}, "work_function_eV": {"clean": 4.21, "with_it": 4.05}, "d_band_centre_of_the_bonded_atoms_when_clean_eV": 1.24, "largest_move_of_a_slab_atom_Å": 0.39, "poses_and_their_eV_above_it_on_the_structures_mesh": [["Zr to 5 Al and 1 Zr; C to 1 Al", 0.0], ["Zr to 5 Al and 1 Zr; C to 1 Al", 0.06], ["Zr to 4 Al and 1 Zr; C to 1 Al", 0.45]], "structure_Å": "Zr1 0.00 0.00 1.26; C2 -2.30 0.13 1.90; C3 -1.85 -1.13 2.44; H4 -2.18 -2.11 2.08; C5 -0.90 -0.91 3.47; H6 -0.39 -1.67 4.05; C7 -0.76 0.50 3.62; H8 -0.12 0.99 4.35; C9 -1.62 1.14 2.69; H10 -1.77 2.21 2.60; Zr(s) 1.96 1.78 -1.46; Al(s) -0.13 -0.13 -1.49; Al(s) 0.48 -2.62 0.13; Al(s) 2.54 -0.69 0.08; Al(s) -0.64 2.40 -0.24; Al(s) -2.73 0.38 -0.03"}, "run_times": ["a search for a fragment's poses with the learned potential PET-MAD (94 atoms): 555 s on 16 vCPUs (Intel Xeon).", "relaxations with a learned potential, and not DFT (94 atoms): 27 s on one shared H100.", "rev-vdW-DF2 relaxation of a slab, 4 runs (84 to 94 atoms): 34 to 446 s each on 16 vCPUs (AMD EPYC, Intel Xeon).", "rev-vdW-DF2 single point on a slab, with a search for lower electronic states, 3 runs (84 to 94 atoms): 63 to 629 s each on 16 vCPUs (AMD EPYC, Intel Xeon).", "r²SCAN+rVV10 single point on a slab, with a search for lower electronic states, 2 runs (84 to 94 atoms): 99 to 160 s each on 16 vCPUs (AMD EPYC).", "optB88-vdW single point on a slab, with a search for lower electronic states, 2 runs (84 to 94 atoms): 56 to 100 s each on 16 vCPUs (AMD EPYC, Intel Xeon).", "RPBE single point on a slab, with a search for lower electronic states, 2 runs (84 to 94 atoms): 31 s each on 16 vCPUs (AMD EPYC).", "rev-vdW-DF2 force constants of an adsorbate by finite differences in the DFT code, 2 runs (94 atoms): 401 to 727 s each on 16 vCPUs (AMD EPYC, Intel Xeon)."]}